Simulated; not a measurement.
{"formula": "Ac2Ir5B4", "space_group": "Fmmm", "property": "orbital make-up of the electronic states", "method": {"name": "r²SCAN, with Löwdin's projections of the states", "program": "our DFT code", "known_error": "In our tests on 61 crystals, our DFT code and VASP agreed within 0.05 eV on a centre and 1 point on a share nine times in ten, but another choice of orbitals often changes a share by 10 to 60% of itself, and typically moves a centre by 0.1 eV, or by 0.3 for an early metal's d and 0.7 for a metal's p."}, "notes": ["Our DFT code projects the states on free atoms' orbitals, made orthogonal by Löwdin's method, and our own script averages over energy, so counts and shares are approximate.", "A shell's centre is the mean energy of the middle 80% of its filled states, over all its element's atoms, and its marks are the means around their 10% and 90% points. Its count includes its share of the bonds, so a formally empty shell has one too.", "Energies are from the Fermi level, and states are counted down to −12 eV, or −17 for Ac 6d and B 2p. A shell may have gaps between its marks, so its centre is a mean and needn't be a level. Weight in a distant band can pull a mark far out, and the centre too.", "Densities of states are of both spins, and are converged to about 5%, except beside narrow peaks and in dips. Those at the Fermi level are averaged over about 0.1 eV, so beside a steep edge they take in its tail.", "The rest of the states lies in shells that aren't named, such as most elements' outer s, or in no orbital, as between the atoms. Most metals' empty p shells aren't projected on, so their neighbours' counts and shares take in part of that weight.", "The d shell of Ac is wide enough to take in part of the neighbours' states, so its weight in the filled states and at the Fermi level can be too high.", "The f shell of Ac is empty in the free atom, so its count is mixed in from other states, and its weight in the filled states and at the Fermi level depends much on the projection.", "These states are calculated without spin–orbit coupling, which would split Ir 5d."], "structure": {"cell": {"a": 5.606, "b": 10.321, "c": 11.433}, "sites": [["Ac", "8i", 0, 0, 0.3555], ["Ir", "4a", 0, 0, 0], ["Ir", "8e", 0.25, 0.25, 0], ["Ir", "8f", 0.25, 0.25, 0.25], ["B", "16m", 0, 0.1641, 0.1279]], "relaxed_in": "r²SCAN", "starting_structure": "a calculated one, made by putting other elements into a structure from the Materials Project or the Crystallography Open Database and relaxing it with the learned potential PET-OMat"}, "values": {"filled_shells": {"Ac 6d": {"electrons_per_atom": 2.2, "centre_eV": -4.26, "lower_mark_eV": -10.4, "upper_mark_eV": -1.0}, "Ac 5f": {"electrons_per_atom": 0.6, "centre_eV": -3.94, "lower_mark_eV": -8.7, "upper_mark_eV": -1.1}, "Ir 5d": {"electrons_per_atom": 7.7, "centre_eV": -4.08, "lower_mark_eV": -7.2, "upper_mark_eV": -1.9}, "B 2p": {"electrons_per_atom": 2.5, "centre_eV": -4.96, "lower_mark_eV": -8.3, "upper_mark_eV": -1.7}}, "states_at_the_fermi_level_per_eV_per_atom": 0.22, "mean_states_per_eV_per_atom_in_ranges_from_the_fermi_level": {"−1.5 to 0 eV": 0.22, "−0.3 to 0 eV": 0.18, "0 to 0.3 eV": 0.29, "0 to 1.5 eV": 0.54}, "shares_at_the_fermi_level_percent": {"Ir 5d": 39, "Ac 6d": 29, "B 2p": 17, "Ac 5f": 7, "the rest": 10}, "states_at_the_fermi_level_per_eV_per_atom_of_its_element": {"Ac 6d": 0.35, "Ac 5f": 0.08, "Ir 5d": 0.19, "B 2p": 0.099}}, "ground_state": {"method": "r²SCAN", "program": "our DFT code", "energy_above_hull_meV_per_atom": 2, "magnetic_order": "none"}, "notes_on_the_results": {"notes": ["Within 1.5 eV of the Fermi level the density of states, per eV and atom and averaged over about 0.1 eV, is highest (0.73) at +1.20 eV. Within 1.5 eV of the Fermi level it is lowest (0.087) at −0.75 eV."]}, "run_times": {"this_property": ["Our DFT code, r²SCAN single point with density of states (11 atoms, 8×8×8 k-mesh, 15×15×15 k-mesh for the density of states): 2.0 min on 16 vCPUs (Intel Xeon)."]}}